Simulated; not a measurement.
{"formula": "Y3Ni8Ga", "space_group": "R3m", "property": "plasma frequency and Fermi velocity", "method": {"name": "r²SCAN", "program": "The DFT code and BoltzTraP2 26.3.1", "known_error": "In our tests on 28 metals, its plasma frequencies missed the measured ones by 13% in the median and were mostly too high, most of all in the magnets Fe and FeSn, at 1.7 and 2.6 times the measured."}, "notes": ["BoltzTraP2 interpolated the bands from 826 irreducible k-points. The sums over the Fermi surface are at 300 K, without spin–orbit coupling. The plasma frequency is Drude's, unscreened. All electrons are taken to have one mean free path λ, which isn't calculated. Correlations that make electrons heavier are left out."], "values": {"plasma_frequency_eV": 2.58, "rms_fermi_velocity_1e5_m_per_s": 2.19, "resistivity_times_mean_free_path_1e-16_ohm_m2": 17.0, "lowest_plasma_frequency_eV": 2.36, "highest_plasma_frequency_eV": 2.69, "resistivity_times_mean_free_path_along_best_axis_1e-16_ohm_m2": 15.9, "resistivity_times_mean_free_path_along_worst_axis_1e-16_ohm_m2": 19.7}, "structure": {"cell": {"a": 4.961, "c": 24.216}, "sites": [["Y", "3a", 0, 0, 0], ["Y", "3a", 0, 0, 0.1291], ["Y", "3a", 0, 0, 0.5159], ["Ni", "3a", 0, 0, 0.3172], ["Ni", "3a", 0, 0, 0.8176], ["Ni", "9b", 0.1674, 0.8326, 0.4], ["Ni", "9b", 0.1683, 0.8317, 0.9023], ["Ga", "3a", 0, 0, 0.6404]], "relaxed_in": "r²SCAN", "starting_structure": "a calculated one from the Alexandria database"}, "ground_state": {"method": "r²SCAN", "program": "dft", "energy_above_hull_meV_per_atom": 56, "magnetic_order": "none"}, "notes_on_the_results": {"notes": ["The plasma frequency is 2.69 eV in the ab plane and 2.36 along c, with a root mean square of 2.58. On their own k-mesh, these sums have 0.77 states per eV and atom at the Fermi level.", "The resistivity times λ is 15.9 × 10⁻¹⁶ Ω m² in the ab plane and 19.7 along c, with a harmonic mean of 17.0."]}, "run_times": {"this_property": ["r²SCAN single point with band energies (12 atoms, 256 k-points, bands at 58 k-points): 43 s on 4 vCPUs (Intel Xeon).", "r²SCAN single point with band energies, 6 runs (12 atoms, 256 k-points): from 23 s (bands at 132 k-points) to 2.1 min (bands at 320 k-points) on 16 vCPUs (Intel Xeon), summing to 5.9 min.", "BoltzTraP2, band interpolation and Boltzmann transport, 4 runs (12 atoms, 8 bands): from 4 s (58 irreducible k-points) to 6 s (826 irreducible k-points) on 4 vCPUs (AMD EPYC), summing to 18 s.", "Together these used 98 vCPU-minutes."]}}